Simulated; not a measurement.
{"formula": "PdAu3", "space_group": "Pm-3m", "property": "relaxed structure and ground state", "method": {"name": "rev-vdW-DF2", "program": "VASP 6.6.1", "in_general": "The crystal is relaxed with density functional theory in VASP, a plane-wave PAW code, using rev-vdW-DF2, a nonlocal van der Waals functional, with spin. DFT starts from a learned potential's guess (PET-MAD or PET-OMat) where that lies near the starting structure, and from the starting structure too where the guess goes far. A few collinear magnetic orders are tried wherever a moment survives, and the relaxation keeps the starting symmetry unless such an order lowers it. All this is at 0 K, for perfectly ordered crystals, without zero-point energy, spin–orbit coupling or a Hubbard U. VASP gives the energies, forces and stresses, and our own optimiser moves the atoms and the cell, with the stress corrected for the finite cutoff.", "caveats": ["It usually exists as a random alloy. This is an ordered model of it, of the Cu₃Au type."]}, "values": {"volume_Å3_per_atom": 16.85, "density_g_per_cm3": 17.18, "formation_energy_eV_per_atom": -0.075, "band_gap_eV": 0.0, "magnetic_order": "none"}, "structure": {"cell": {"a": 4.07}, "sites": [["Pd", "1a", 0, 0, 0], ["Au", "3c", 0, 0.5, 0.5]], "relaxed_in": "rev-vdW-DF2", "starting_structure": "a calculated one from the Materials Project", "before_relaxation": {"space_group": "Pm-3m", "cell": {"a": 4.071}, "sites": [["Pd", "1a", 0, 0, 0], ["Au", "3c", 0, 0.5, 0.5]]}}, "notes_on_the_results": {"notes": ["Relaxed PdAu₃: space group Pm-3m, 4 atoms in the primitive cell, 16.85 Å³ per atom, 17.18 g/cm³", "Neighbours: Pd has 12 Au at 2.88 Å [cuboctahedron]. Au has 4 Pd at 2.88 Å and 8 Au at 2.88 Å [cuboctahedron].", "Formation energy: −0.075 eV per atom, from fcc Pd (space group Fm-3m, ferromagnetic in rev-vdW-DF2, unlike the real metal) and fcc Au (space group Fm-3m).", "Magnetism: no moments. No lower state came from starting with parallel spins.", "Band gap (rev-vdW-DF2): none, so it is a metal. The density of states at the Fermi level, averaged over about 0.1 eV, is 0.34 per eV per atom."]}, "run_times": {"this_calculation": ["The learned potential PET-MAD, first guess at the structure, which DFT may not use (4 atoms): 17 s on 4 vCPUs (AMD EPYC).", "VASP, rev-vdW-DF2 single point, 3 runs (4 atoms, light settings): from 21 s (500 k-points) to 44 s (500 k-points, spin-polarised) on 16 vCPUs (AMD EPYC), summing to 90 s.", "The learned potential PET-OMat, finite-difference Hessian to precondition DFT's relaxation, 2 runs (4 atoms): 8 s each on 4 vCPUs (AMD EPYC).", "VASP, rev-vdW-DF2 relaxation, 2 runs (4 atoms): 91 s (250 k-points, 4 steps) and 2.5 min (13×13×13 k-mesh, 3 steps) on 16 vCPUs (AMD EPYC).", "VASP, rev-vdW-DF2 single point with band energies (4 atoms, 686 k-points, bands at 78 k-points): 46 s on 16 vCPUs (AMD EPYC).", "Together these used 1.7 vCPU-hours."]}}